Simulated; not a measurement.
{"formula": "C17H17BrO3", "space_group": "P-1", "property": "band gap", "method": {"name": "HSE06, without phonons or spin–orbit coupling, but for the values that name the coupling", "program": "dft", "known_error": "In our tests on crystals of molecules or rare-gas atoms, HSE06's gap was 2 to 4.6 eV narrower than our G₀W₀'s and 3.8 narrower than one measured band gap, though 0.3 above one edge of absorption."}, "notes": ["Coordinates of k are in the reciprocal axes of the conventional cell."], "structure": {"cell": {"a": 6.549, "b": 7.128, "c": 15.894, "alpha": 81.59, "beta": 80.26, "gamma": 75.38}, "sites": [["C", "2i", -0.0025, 0.2725, 0.121], ["C", "2i", 0.0083, 0.3711, 0.4141], ["C", "2i", 0.0538, 0.6851, 0.7292], ["C", "2i", 0.0915, 0.2343, 0.3391], ["C", "2i", 0.1221, 0.1971, 0.9702], ["C", "2i", 0.1205, 0.0249, 0.375], ["C", "2i", 0.1599, 0.475, 0.7114], ["C", "2i", 0.1632, 0.2556, 0.0445], ["C", "2i", 0.1892, 0.4823, 0.6138], ["C", "2i", 0.2232, 0.4332, 0.396], ["C", "2i", 0.2765, 0.1739, 0.8987], ["C", "2i", 0.3117, 0.2864, 0.3288], ["C", "2i", 0.3306, 0.9639, 0.4111], ["C", "2i", 0.362, 0.2913, 0.0466], ["C", "2i", 0.4713, 0.2144, 0.9022], ["C", "2i", 0.4677, 0.0961, 0.3577], ["C", "2i", 0.484, 0.7272, 0.025], ["H", "2i", 0.0298, 0.8358, 0.0309], ["H", "2i", 0.0223, 0.7043, 0.5217], ["H", "2i", 0.0498, 0.3833, 0.7406], ["H", "2i", 0.1702, 0.7729, 0.7262], ["H", "2i", 0.2062, 0.339, 0.593], ["H", "2i", 0.2059, 0.5857, 0.3696], ["H", "2i", 0.2462, 0.1217, 0.8425], ["H", "2i", 0.3082, 0.4193, 0.7389], ["H", "2i", 0.3107, 0.4071, 0.4509], ["H", "2i", 0.3316, 0.5354, 0.5856], ["H", "2i", 0.293, 0.994, 0.4786], ["H", "2i", 0.3685, 0.3495, 0.2651], ["H", "2i", 0.3322, 0.6962, 0.0226], ["H", "2i", 0.3991, 0.3328, 0.104], ["H", "2i", 0.3993, 0.8077, 0.4106], ["H", "2i", 0.414, 0.8777, 0.6074], ["H", "2i", 0.4446, 0.9738, 0.6988], ["O", "2i", -0.0074, 0.9251, 0.3789], ["O", "2i", 0.0757, 0.308, 0.1882], ["O", "2i", 0.1828, 0.7459, 0.8767], ["Br", "2i", 0.3136, 0.8122, 0.195]], "relaxed_in": "r²SCAN+rVV10", "starting_structure": "a measured one from the Crystallography Open Database"}, "values": {"band_gap_eV": 4.58, "gap_type": "indirect", "valence_top_at": "zone-boundary point k = (0.5, 0, 0.5)", "conduction_bottom_at": "zone-boundary point k = (0.5, 0.5, 0)", "least_direct_gap_eV": 4.64, "least_direct_gap_at": "zone-boundary point k = (0.5, 0.5, 0)", "band_gap_with_spin_orbit_eV": 4.58}, "ground_state": {"method": "r²SCAN+rVV10", "program": "dft", "energy_above_hull_meV_per_atom": 198, "band_gap_eV": 3.42, "magnetic_order": "none"}, "notes_on_the_results": {"notes": ["Spin–orbit coupling doesn't change the gap in r²SCAN on this structure, and so is taken not to change HSE06's.", "The remaining notes are on the crystal's structure and ground state.", "Its volume ends 7% smaller than in the measured structure from which it began. The calculation leaves out thermal and zero-point expansion."]}, "run_times": {"this_property": ["HSE06 single point with band energies (76 atoms, 9 k-points, bands at 8 k-points): 42 s on 16 vCPUs (AMD EPYC).", "r²SCAN single point, 2 runs (76 atoms): 12 s (16 k-points) and 16 s (60 k-points) on 16 vCPUs (AMD EPYC).", "r²SCAN single point with band energies, 2 runs (76 atoms, 16 k-points): 24 s (bands at 45 k-points) and 30 s (bands at 71 k-points) on 16 vCPUs (AMD EPYC).", "r²SCAN+SOC single point with band energies (76 atoms, 16 k-points, with a search for the band edges over many further k-points): 31 s on 16 vCPUs (AMD EPYC).", "Together these used 41 vCPU-minutes.", "Of these, the runs added for a study of the band edges with spin–orbit coupling (methods run: r²SCAN, r²SCAN+SOC) used 30 vCPU-minutes.", "A calculation may also rest on runs that weren't added for it."]}}